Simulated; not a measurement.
{"formula": "La2Rh5Ge4", "space_group": "Fmmm", "property": "optical response and colour of a metal", "method": {"name": "r²SCAN", "program": "dft", "known_error": "In our tests on 21 metals, its reflectance near 633 nm missed the measured one by 4 percentage points in the median, but by 19 to 28 in copper, TiN and AuAl₂, and in an earlier test by 38 in VN."}, "notes": ["The spectrum is that of independent particles, without local fields or spin–orbit coupling. The free electrons' damping isn't calculated, but taken as 0.1 eV. The transitions between bands are smeared by 0.1 eV, and their lifetimes, which would smooth peaks and dips, are left out.", "A reflectance is a flat surface's at normal incidence, and the colour is that of its mirror reflection in daylight. They and ε are means over polarisations. The film is free-standing and has that mean ε, and the sunlight is AM1.5G. The sphere is far smaller than the wavelength, and a value for a range is a mean over photon energy.", "r²SCAN misplaces the f levels of La, so the transitions from or to them are unreliable.", "The lowest plasmon is taken as the first energy at which ε₁ rises through zero with an ε₂ under 2, or under 5 if that zero is sharp. The strongest peak of energy loss can lie far higher. Over 8 eV ε₁ often grazes zero, so the plasmon can be many eV wide, and another zero could have counted. Its energy hasn't been tested against measurement."], "structure": {"cell": {"a": 5.722, "b": 9.895, "c": 14.484}, "sites": [["La", "8i", 0, 0, 0.3692], ["Rh", "4a", 0, 0, 0], ["Rh", "8e", 0.25, 0.25, 0], ["Rh", "8f", 0.25, 0.25, 0.25], ["Ge", "16m", 0, 0.1594, 0.129]], "relaxed_in": "r²SCAN", "starting_structure": "a calculated one from the Alexandria database"}, "values": {"unscreened_plasma_energy_of_free_electrons_eV": 3.44, "least_unscreened_plasma_energy_over_polarisations_eV": 2.41, "polarisation_of_plasmon_and_onset": "along c", "lowest_plasmon_eV": 12.58, "interband_onset_eV": null, "reflectance_percent": {"450 nm": 44, "550 nm": 48, "633 nm": 50, "650 nm": 50}, "permittivity_at_633_nm": {"ε1": 3.4, "ε2": 15}, "interband_ε2": {"0.5 eV": 80, "0.75 eV": 47, "1 eV": 29, "1.25 eV": 19, "1.5 eV": 13, "2 eV": 15, "3 eV": 10, "5 eV": 8.6}, "colour_CIELAB": {"L*": 75, "a*": -1, "b*": 5, "C*": 5}, "sunlight_absorbed_by_an_opaque_piece_percent": 46, "daylight_through_a_10_nm_film_percent": 30, "width_of_hyperbolic_range_eV": 0.0, "absorption_of_a_small_sphere_in_water_um2_per_um3": {"400 to 700 nm": 18, "700 to 1350 nm": 5.9}, "mean_interband_ε2_from_800_to_2500_nm": 34}, "ground_state": {"method": "r²SCAN", "program": "dft", "energy_above_hull_meV_per_atom": 75, "magnetic_order": "none"}, "notes_on_the_results": {"notes": ["The free electrons' plasma energy is 3.44 eV (2.4 along a, 2.5 along b and 4.8 along c). The plasmon is given for light polarised along c, where the crystal conducts best. That polarisation's ε₁ first rises through zero at 2.85 eV, but with an ε₂ of 10 that is too damped to count as a plasmon. The lowest zero that is sharp, or has little loss, is the plasmon at 12.58 eV.", "For light polarised along c, the ε₂ of the transitions between bands is already over 1 at 0.3 eV, the lowest energy that is looked at, so no onset is given. A clear window, in which it stays under 1 just above the plasmon, is looked for only where the plasmon lies under 5 eV.", "At 633 nm, by axis, ε is 9.9 + 18i along a, 6.2 + 16i along b and −5.8 + 12i along c. Depending on the polarisation, it reflects 47% along a, 45% along b and 57% along c, a contrast of 12 points.", "The absorption of a small sphere of it in water has no strong, clear peak between 0.5 and 5 eV, but rises to 47 μm² per μm³ by 5 eV. The sphere's plasmon needs ε₁ near −3.5 and a small ε₂.", "From 0.92 eV to 2.85 eV, ε₁ is negative for one polarisation and positive for another, and that is the widest of several such stretches. But to count as hyperbolic it has to be larger in size than ε₂ in both, and no such range is 0.05 eV wide. Within that stretch it comes nearest at 1.76 eV, where ε is 10 + 13i along a, 6.3 + 15i along b and −10 + 11i along c."]}, "run_times": {"this_property": ["r²SCAN single point with independent-particle optics (11 atoms, 300 k-points, 150-point k-mesh for the optics, 192 bands, k·p interpolation between the k-points): 5.8 min on 4 vCPUs (Intel Xeon)."]}}